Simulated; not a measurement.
{"material": "amorphous Be₀.₇Zr₀.₃O₁.₃ on GaN", "family": "amorphous insulators on GaN and silicon carbide", "design": {"channel": "GaN", "host": "Be", "guest": "Zr", "share": 0.3, "nitrogen": 0}, "what": "one periodic stack of amorphous Be₀.₇Zr₀.₃O₁.₃ and GaN(0001), with two interfaces", "formula": "Be40Ga120Zr17H18N120O83", "method": "Quenched from the melt with the learned potential PET-MAD, and partly relaxed in r²SCAN with the channel's inner planes held. The barriers use this stack's line-up, HSE06 edges for the channel, and dielectric-dependent PBE0 edges for the vibrating glass. The channel is two mirrored halves, whose backs are capped with hydrogen and face each other across a gap.", "check_against_measurements": {"summary": "Barriers for holes were compared with 18 photoemission values from three groups, mostly of simple oxides on GaN. A change of insulator within one group's values was 0.63 eV off, against 1.03 eV for predicting no change, but among the metal oxides alone it was hardly better than predicting no change. Barriers for electrons failed the same check (1.6 eV off, no better than no change), and oxynitrides, the interface's own dipole and the other properties are unchecked.", "properties": {"barrier for holes": {"bar": "missed, with an error in a change of 0.63 eV, where 0.5 was allowed and predicting no change gives 1.03", "least_change_taken_as_resolved": "0.65 eV"}}, "failed": {"barrier for electrons": "an error in a change of 1.63 eV, against a bar of 0.50 and 1.60 for predicting no change"}}, "known_limit": "Against 12 measured cases on GaN and SiC, ten of this method's conduction edges were within about 0.8 eV, as often high as low. MgO's was about 3 eV too low, and that of an oxide of Al and Ti 1.5 eV too high. So a change in the barrier for electrons between insulators was no better than predicting none.", "caveats": ["By our own rule, a cell is partly crystallised if its cations' strongest Bragg peak is over half a perfect crystal's. Glassy ones have 0.15 to 0.4 of it, and some lie between.", "The hybrid's gaps of these glasses can miss those of real films by about 2 eV either way. Silica's is 9.9 eV against a measured 8.9 (Afanas'ev and Stesmans, 2000), and MgO's barriers on GaN are 2.3 eV for holes and 0.1 for electrons, against a measured 1.2 and 2.8 (Supardan and colleagues, 2019)."], "quench_ps": 13.8, "partly_crystallised": false, "strongest_bragg_peak_of_the_cations": 0.155, "barriers_ev": {"electrons": 1.849, "holes": 1.548}, "r2scan_gap_at_one_k_point_ev": 2.418, "largest_force_left_ev_angstrom": 0.058, "structure_from_learned_potential": {"lattice_angstrom": [[9.567, 5.524, 0.0], [-9.567, 5.524, 0.0], [0.0, 0.0, 45.426]], "sites_fractional": [["Ga", 0.9932, 0.4946, 0.619], ["Ga", 0.1597, 0.8283, 0.6166], ["Ga", 0.9988, 0.9991, 0.6167], ["Ga", 0.1626, 0.3306, 0.618], ["Ga", 0.3264, 0.6618, 0.6172], ["Ga", 0.3305, 0.1664, 0.6186], ["Ga", 0.5009, 0.4924, 0.6182], ["Ga", 0.6517, 0.817, 0.6199], ["Ga", 0.4923, 0.9935, 0.6151], ["Ga", 0.6596, 0.3253, 0.6161], ["Ga", 0.8284, 0.6632, 0.6169], ["Ga", 0.8243, 0.1587, 0.6187], ["N", 0.1601, 0.6613, 0.6034], ["N", 0.3253, 0.9973, 0.6038], ["N", 0.1642, 0.1666, 0.6034], ["N", 0.3327, 0.496, 0.6046], ["N", 0.4935, 0.8263, 0.6033], ["N", 0.4947, 0.3267, 0.6021], ["N", 0.6624, 0.6611, 0.6027], ["N", 0.8239, 0.9899, 0.6061], ["N", 0.6626, 0.16, 0.6021], ["N", 0.8289, 0.4955, 0.6044], ["N", 0.9948, 0.8303, 0.6027], ["N", 0.9929, 0.3269, 0.6045], ["Ga", 0.1658, 0.6658, 0.5605], ["Ga", 0.3321, 0.0003, 0.5605], ["Ga", 0.1671, 0.1671, 0.5605], ["Ga", 0.3339, 0.4993, 0.5611], ["Ga", 0.4997, 0.832, 0.5605], ["Ga", 0.4992, 0.3327, 0.5601], ["Ga", 0.666, 0.6661, 0.5605], ["Ga", 0.8314, 0.9983, 0.5616], ["Ga", 0.6669, 0.1662, 0.56], ["Ga", 0.8332, 0.4997, 0.5608], ["Ga", 0.9992, 0.8329, 0.5602], ["Ga", 0.9989, 0.3324, 0.5611], ["N", 0.0, 0.5, 0.5464], ["N", 0.1667, 0.8333, 0.5464], ["N", 0.0, 0.0, 0.5464], ["N", 0.1667, 0.3333, 0.5464], ["N", 0.3333, 0.6667, 0.5464], ["N", 0.3333, 0.1667, 0.5464], ["N", 0.5, 0.5, 0.5464], ["N", 0.6667, 0.8333, 0.5464], ["N", 0.5, 0.0, 0.5464], ["N", 0.6667, 0.3333, 0.5464], ["N", 0.8333, 0.6667, 0.5464], ["N", 0.8333, 0.1667, 0.5464], ["Ga", 0.0, 0.5, 0.5033], ["Ga", 0.1667, 0.8333, 0.5033], ["Ga", 0.0, 0.0, 0.5033], ["Ga", 0.1667, 0.3333, 0.5033], ["Ga", 0.3333, 0.6667, 0.5033], ["Ga", 0.3333, 0.1667, 0.5033], ["Ga", 0.5, 0.5, 0.5033], ["Ga", 0.6667, 0.8333, 0.5033], ["Ga", 0.5, 0.0, 0.5033], ["Ga", 0.6667, 0.3333, 0.5033], ["Ga", 0.8333, 0.6667, 0.5033], ["Ga", 0.8333, 0.1667, 0.5033], ["N", 0.1667, 0.6667, 0.4892], ["N", 0.3333, 1.0, 0.4892], ["N", 0.1667, 0.1667, 0.4892], ["N", 0.3333, 0.5, 0.4892], ["N", 0.5, 0.8333, 0.4892], ["N", 0.5, 0.3333, 0.4892], ["N", 0.6667, 0.6667, 0.4892], ["N", 0.8333, 1.0, 0.4892], ["N", 0.6667, 0.1667, 0.4892], ["N", 0.8333, 0.5, 0.4892], ["N", 0.0, 0.8333, 0.4892], ["N", 1.0, 0.3333, 0.4892], ["Ga", 0.1667, 0.6667, 0.4461], ["Ga", 0.3333, 1.0, 0.4461], ["Ga", 0.1667, 0.1667, 0.4461], ["Ga", 0.3333, 0.5, 0.4461], ["Ga", 0.5, 0.8333, 0.4461], ["Ga", 0.5, 0.3333, 0.4461], ["Ga", 0.6667, 0.6667, 0.4461], ["Ga", 0.8333, 1.0, 0.4461], ["Ga", 0.6667, 0.1667, 0.4461], ["Ga", 0.8333, 0.5, 0.4461], ["Ga", 0.0, 0.8333, 0.4461], ["Ga", 1.0, 0.3333, 0.4461], ["N", 0.0, 0.5, 0.432], ["N", 0.1667, 0.8333, 0.432], ["N", 0.0, 0.0, 0.432], ["N", 0.1667, 0.3333, 0.432], ["N", 0.3333, 0.6667, 0.432], ["N", 0.3333, 0.1667, 0.432], ["N", 0.5, 0.5, 0.432], ["N", 0.6667, 0.8333, 0.432], ["N", 0.5, 0.0, 0.432], ["N", 0.6667, 0.3333, 0.432], ["N", 0.8333, 0.6667, 0.432], ["N", 0.8333, 0.1667, 0.432], ["Ga", 0.0, 0.5, 0.389], ["Ga", 0.1667, 0.8333, 0.389], ["Ga", 0.0, 0.0, 0.389], ["Ga", 0.1667, 0.3333, 0.389], ["Ga", 0.3333, 0.6667, 0.389], ["Ga", 0.3333, 0.1667, 0.389], ["Ga", 0.5, 0.5, 0.389], ["Ga", 0.6667, 0.8333, 0.389], ["Ga", 0.5, 0.0, 0.389], ["Ga", 0.6667, 0.3333, 0.389], ["Ga", 0.8333, 0.6667, 0.389], ["Ga", 0.8333, 0.1667, 0.389], ["N", 0.1667, 0.6667, 0.3749], ["N", 0.3333, 1.0, 0.3749], ["N", 0.1667, 0.1667, 0.3749], ["N", 0.3333, 0.5, 0.3749], ["N", 0.5, 0.8333, 0.3749], ["N", 0.5, 0.3333, 0.3749], ["N", 0.6667, 0.6667, 0.3749], ["N", 0.8333, 1.0, 0.3749], ["N", 0.6667, 0.1667, 0.3749], ["N", 0.8333, 0.5, 0.3749], ["N", 0.0, 0.8333, 0.3749], ["N", 1.0, 0.3333, 0.3749], ["H", 0.3333, 1.0, 0.3524], ["H", 0.1667, 0.1667, 0.3524], ["H", 0.3333, 0.5, 0.3524], ["H", 0.5, 0.8333, 0.3524], ["H", 0.6667, 0.6667, 0.3524], ["H", 0.6667, 0.1667, 0.3524], ["H", 0.8333, 0.5, 0.3524], ["H", 0.0, 0.8333, 0.3524], ["H", 1.0, 0.3333, 0.3524], ["Ga", 0.0062, 0.4986, 0.9989], ["Ga", 0.1762, 0.8422, 0.0002], ["Ga", 0.0097, 0.0043, 0.0023], ["Ga", 0.172, 0.3328, 0.9993], ["Ga", 0.3428, 0.6733, 0.9968], ["Ga", 0.3449, 0.1737, 0.0002], ["Ga", 0.5038, 0.5026, 0.999], ["Ga", 0.6796, 0.8383, 0.0016], ["Ga", 0.5081, 0.0069, 0.9988], ["Ga", 0.678, 0.3446, 0.0009], ["Ga", 0.8486, 0.6706, 0.001], ["Ga", 0.8406, 0.1679, 0.002], ["N", 0.1738, 0.6704, 0.0115], ["N", 0.3435, 0.0065, 0.0146], ["N", 0.1775, 0.171, 0.0144], ["N", 0.3368, 0.5048, 0.0128], ["N", 0.509, 0.839, 0.0128], ["N", 0.5082, 0.3403, 0.0142], ["N", 0.675, 0.6666, 0.0132], ["N", 0.8421, 0.0032, 0.0161], ["N", 0.6738, 0.1724, 0.0134], ["N", 0.8448, 0.5035, 0.0154], ["N", 0.0099, 0.8388, 0.0158], ["N", 0.0079, 0.3353, 0.0144], ["Ga", 0.1677, 0.667, 0.0559], ["Ga", 0.3346, 0.0009, 0.0572], ["Ga", 0.1683, 0.1675, 0.0573], ["Ga", 0.3336, 0.501, 0.0563], ["Ga", 0.5005, 0.834, 0.0564], ["Ga", 0.5009, 0.3344, 0.0571], ["Ga", 0.6676, 0.6659, 0.0568], ["Ga", 0.8343, 0.0002, 0.0582], ["Ga", 0.667, 0.1671, 0.0569], ["Ga", 0.8351, 0.5004, 0.0576], ["Ga", 0.0013, 0.8338, 0.0578], ["Ga", 0.0015, 0.3342, 0.0572], ["N", 0.0, 0.5, 0.0713], ["N", 0.1667, 0.8333, 0.0713], ["N", 0.0, 0.0, 0.0713], ["N", 0.1667, 0.3333, 0.0713], ["N", 0.3333, 0.6667, 0.0713], ["N", 0.3333, 0.1667, 0.0713], ["N", 0.5, 0.5, 0.0713], ["N", 0.6667, 0.8333, 0.0713], ["N", 0.5, 0.0, 0.0713], ["N", 0.6667, 0.3333, 0.0713], ["N", 0.8333, 0.6667, 0.0713], ["N", 0.8333, 0.1667, 0.0713], ["Ga", 0.0, 0.5, 0.1143], ["Ga", 0.1667, 0.8333, 0.1143], ["Ga", 0.0, 0.0, 0.1143], ["Ga", 0.1667, 0.3333, 0.1143], ["Ga", 0.3333, 0.6667, 0.1143], ["Ga", 0.3333, 0.1667, 0.1143], ["Ga", 0.5, 0.5, 0.1143], ["Ga", 0.6667, 0.8333, 0.1143], ["Ga", 0.5, 0.0, 0.1143], ["Ga", 0.6667, 0.3333, 0.1143], ["Ga", 0.8333, 0.6667, 0.1143], ["Ga", 0.8333, 0.1667, 0.1143], ["N", 0.1667, 0.6667, 0.1284], ["N", 0.3333, 1.0, 0.1284], ["N", 0.1667, 0.1667, 0.1284], ["N", 0.3333, 0.5, 0.1284], ["N", 0.5, 0.8333, 0.1284], ["N", 0.5, 0.3333, 0.1284], ["N", 0.6667, 0.6667, 0.1284], ["N", 0.8333, 1.0, 0.1284], ["N", 0.6667, 0.1667, 0.1284], ["N", 0.8333, 0.5, 0.1284], ["N", 0.0, 0.8333, 0.1284], ["N", 1.0, 0.3333, 0.1284], ["Ga", 0.1667, 0.6667, 0.1715], ["Ga", 0.3333, 1.0, 0.1715], ["Ga", 0.1667, 0.1667, 0.1715], ["Ga", 0.3333, 0.5, 0.1715], ["Ga", 0.5, 0.8333, 0.1715], ["Ga", 0.5, 0.3333, 0.1715], ["Ga", 0.6667, 0.6667, 0.1715], ["Ga", 0.8333, 1.0, 0.1715], ["Ga", 0.6667, 0.1667, 0.1715], ["Ga", 0.8333, 0.5, 0.1715], ["Ga", 0.0, 0.8333, 0.1715], ["Ga", 1.0, 0.3333, 0.1715], ["N", 0.0, 0.5, 0.1856], ["N", 0.1667, 0.8333, 0.1856], ["N", 0.0, 0.0, 0.1856], ["N", 0.1667, 0.3333, 0.1856], ["N", 0.3333, 0.6667, 0.1856], ["N", 0.3333, 0.1667, 0.1856], ["N", 0.5, 0.5, 0.1856], ["N", 0.6667, 0.8333, 0.1856], ["N", 0.5, 0.0, 0.1856], ["N", 0.6667, 0.3333, 0.1856], ["N", 0.8333, 0.6667, 0.1856], ["N", 0.8333, 0.1667, 0.1856], ["Ga", 0.0, 0.5, 0.2287], ["Ga", 0.1667, 0.8333, 0.2287], ["Ga", 0.0, 0.0, 0.2287], ["Ga", 0.1667, 0.3333, 0.2287], ["Ga", 0.3333, 0.6667, 0.2287], ["Ga", 0.3333, 0.1667, 0.2287], ["Ga", 0.5, 0.5, 0.2287], ["Ga", 0.6667, 0.8333, 0.2287], ["Ga", 0.5, 0.0, 0.2287], ["Ga", 0.6667, 0.3333, 0.2287], ["Ga", 0.8333, 0.6667, 0.2287], ["Ga", 0.8333, 0.1667, 0.2287], ["N", 0.1667, 0.6667, 0.2428], ["N", 0.3333, 1.0, 0.2428], ["N", 0.1667, 0.1667, 0.2428], ["N", 0.3333, 0.5, 0.2428], ["N", 0.5, 0.8333, 0.2428], ["N", 0.5, 0.3333, 0.2428], ["N", 0.6667, 0.6667, 0.2428], ["N", 0.8333, 1.0, 0.2428], ["N", 0.6667, 0.1667, 0.2428], ["N", 0.8333, 0.5, 0.2428], ["N", 0.0, 0.8333, 0.2428], ["N", 1.0, 0.3333, 0.2428], ["H", 0.3333, 1.0, 0.2652], ["H", 0.1667, 0.1667, 0.2652], ["H", 0.3333, 0.5, 0.2652], ["H", 0.5, 0.8333, 0.2652], ["H", 0.6667, 0.6667, 0.2652], ["H", 0.6667, 0.1667, 0.2652], ["H", 0.8333, 0.5, 0.2652], ["H", 0.0, 0.8333, 0.2652], ["H", 1.0, 0.3333, 0.2652], ["Be", 0.9579, 0.4589, 0.6953], ["O", 0.7675, 0.3404, 0.7805], ["Zr", 0.5917, 0.2382, 0.9312], ["O", 0.0371, 0.2808, 0.7692], ["O", 0.919, 0.0557, 0.9184], ["Zr", 0.3843, 0.8284, 0.9227], ["O", 0.9482, 0.5418, 0.8181], ["O", 0.341, 0.6785, 0.8887], ["Be", 0.94, 0.1068, 0.8865], ["O", 0.5684, 0.8476, 0.9136], ["Be", 0.8129, 0.6884, 0.7863], ["Zr", 0.1704, 0.2178, 0.7565], ["O", 0.323, 0.6171, 0.8298], ["Zr", 0.3294, 0.331, 0.9302], ["O", 0.6006, 0.1026, 0.7002], ["Be", 0.3362, 0.0301, 0.9493], ["Zr", 0.8568, 0.211, 0.788], ["O", 0.7417, 0.8904, 0.7288], ["O", 0.138, 0.5176, 0.7023], ["O", 0.1857, 0.7713, 0.9033], ["O", 0.1548, 0.3379, 0.6595], ["O", 0.4487, 0.5195, 0.903], ["Zr", 0.8091, 0.1264, 0.7033], ["Be", 0.0182, 0.25, 0.8494], ["O", 0.1437, 0.7798, 0.7345], ["Be", 0.3258, 0.5433, 0.899], ["O", 0.3237, 0.0073, 0.7992], ["Zr", 0.961, 0.9927, 0.8147], ["O", 0.4781, 0.5039, 0.9584], ["O", 0.2129, 0.1805, 0.8035], ["Be", 0.4428, 0.6799, 0.7544], ["O", 0.8828, 0.7888, 0.814], ["Be", 0.9833, 0.6549, 0.7423], ["O", 0.1917, 0.8954, 0.9603], ["O", 0.5604, 0.6424, 0.7515], ["Zr", 0.5912, 0.6983, 0.9325], ["Zr", 0.831, 0.5996, 0.8432], ["O", 0.977, 0.111, 0.7084], ["O", 0.9744, 0.7311, 0.8724], ["O", 0.2827, 0.576, 0.7506], ["Be", 0.6608, 0.7256, 0.7264], ["O", 0.7979, 0.4195, 0.8618], ["O", 0.7188, 0.6533, 0.9094], ["O", 0.7192, 0.8494, 0.9614], ["O", 0.9789, 0.4564, 0.9581], ["O", 0.0374, 0.0057, 0.6567], ["O", 0.0162, 0.0154, 0.7711], ["O", 0.5037, 0.2782, 0.8009], ["O", 0.4783, 0.1059, 0.7545], ["O", 0.1744, 0.3706, 0.8526], ["Be", 0.6577, 0.637, 0.6688], ["Be", 0.3265, 0.7034, 0.8571], ["Zr", 0.9534, 0.9201, 0.7323], ["O", 0.6979, 0.5463, 0.8028], ["O", 0.3017, 0.6401, 0.6583], ["Be", 0.8485, 0.4214, 0.8935], ["O", 0.7333, 0.1053, 0.7484], ["O", 0.7806, 0.1426, 0.6592], ["Be", 0.657, 0.9418, 0.7494], ["O", 0.4193, 0.5864, 0.7027], ["Zr", 0.3401, 0.8899, 0.7528], ["Be", 0.3838, 0.324, 0.7987], ["Be", 0.0249, 0.8372, 0.9521], ["O", 0.779, 0.2866, 0.9149], ["O", 0.375, 0.0235, 0.913], ["Zr", 0.1573, 0.7176, 0.6917], ["Be", 0.1095, 0.4087, 0.88], ["Be", 0.8868, 0.5316, 0.9477], ["O", 0.2521, 0.3437, 0.7168], ["O", 0.25, 0.738, 0.784], ["O", 0.7033, 0.386, 0.9608], ["O", 0.9931, 0.9763, 0.9621], ["Be", 0.1557, 0.483, 0.6684], ["Be", 0.2903, 0.9302, 0.8299], ["Zr", 0.1815, 0.945, 0.8915], ["Be", 0.9968, 0.8486, 0.6654], ["O", 0.6259, 0.2817, 0.6552], ["O", 0.342, 0.2075, 0.6592], ["Be", 0.0379, 0.0225, 0.9278], ["O", 0.5231, 0.3461, 0.909], ["O", 0.1918, 0.4185, 0.9111], ["Be", 0.4424, 0.6603, 0.6734], ["Be", 0.2612, 0.0901, 0.8176], ["O", 0.6914, 0.6347, 0.7042], ["Be", 0.5655, 0.5084, 0.8271], ["O", 0.9752, 0.0824, 0.8545], ["O", 0.0021, 0.8614, 0.9179], ["O", 0.4872, 0.0289, 0.9582], ["O", 0.9275, 0.2929, 0.8288], ["O", 0.808, 0.0197, 0.802], ["Zr", 0.4858, 0.454, 0.7273], ["Be", 0.6455, 0.398, 0.7858], ["Zr", 0.6497, 0.2681, 0.7325], ["O", 0.5003, 0.8445, 0.7562], ["Be", 0.6308, 0.1476, 0.6646], ["O", 0.5504, 0.4806, 0.6569], ["Zr", 0.9814, 0.2948, 0.933], ["O", 0.4131, 0.444, 0.82], ["O", 0.2207, 0.004, 0.8469], ["Be", 0.8518, 0.9978, 0.9509], ["O", 0.0438, 0.5081, 0.8745], ["O", 0.9713, 0.8213, 0.6988], ["O", 0.5268, 0.3158, 0.7042], ["O", 0.0095, 0.5475, 0.7611], ["O", 0.8879, 0.7245, 0.7557], ["O", 0.9194, 0.6785, 0.9634], ["Be", 0.5169, 0.3239, 0.6689], ["Be", 0.8478, 0.6614, 0.694], ["Be", 0.5868, 0.5089, 0.8917], ["O", 0.496, 0.9971, 0.6548], ["O", 0.3723, 0.3498, 0.7643], ["O", 0.1588, 0.3018, 0.9588], ["O", 0.9048, 0.5643, 0.9132], ["O", 0.1709, 0.0769, 0.7237], ["O", 0.1234, 0.8126, 0.657], ["Be", 0.4695, 0.974, 0.6873], ["O", 0.0173, 0.4967, 0.6594], ["Be", 0.2959, 0.7213, 0.8142], ["O", 0.631, 0.5388, 0.8577], ["Be", 0.2648, 0.5082, 0.7184], ["Zr", 0.1739, 0.1823, 0.6841], ["Be", 0.2985, 0.4683, 0.8333], ["Be", 0.8836, 0.7025, 0.9054], ["Be", 0.168, 0.6003, 0.7646], ["O", 0.8551, 0.1404, 0.9622], ["O", 0.1888, 0.1231, 0.9126], ["O", 0.5924, 0.738, 0.6581], ["Be", 0.4488, 0.1405, 0.7857], ["Be", 0.0483, 0.6392, 0.8908], ["O", 0.9692, 0.2576, 0.8867], ["O", 0.3198, 0.8232, 0.8407], ["O", 0.3568, 0.8622, 0.7061], ["O", 0.3714, 0.705, 0.9561], ["Be", 0.9344, 0.4309, 0.8445], ["O", 0.3736, 0.19, 0.9585], ["O", 0.6334, 0.4227, 0.7514], ["O", 0.8304, 0.6964, 0.6572], ["O", 0.8466, 0.3194, 0.7106], ["Be", 0.9106, 0.4854, 0.7868], ["O", 0.9366, 0.5877, 0.7056]]}, "structure_after_r2scan": {"lattice_angstrom": [[9.567, 5.524, 0.0], [-9.567, 5.524, 0.0], [0.0, 0.0, 45.426]], "sites_fractional": [["Ga", 0.9925, 0.4962, 0.6191], ["Ga", 0.1601, 0.8296, 0.6162], ["Ga", 0.9982, 0.0005, 0.6167], ["Ga", 0.1616, 0.3327, 0.6182], ["Ga", 0.3259, 0.6621, 0.617], ["Ga", 0.3296, 0.1681, 0.6184], ["Ga", 0.5008, 0.4941, 0.6181], ["Ga", 0.6513, 0.8185, 0.6199], ["Ga", 0.4914, 0.9944, 0.6151], ["Ga", 0.6588, 0.3266, 0.6163], ["Ga", 0.8282, 0.6651, 0.6171], ["Ga", 0.8233, 0.1603, 0.6188], ["N", 0.1596, 0.662, 0.6033], ["N", 0.3253, 0.9992, 0.6037], ["N", 0.1632, 0.1682, 0.6034], ["N", 0.3322, 0.4965, 0.6044], ["N", 0.493, 0.8274, 0.6034], ["N", 0.4945, 0.3283, 0.6021], ["N", 0.6624, 0.6628, 0.6028], ["N", 0.8234, 0.9915, 0.6061], ["N", 0.6616, 0.1612, 0.6022], ["N", 0.828, 0.497, 0.6046], ["N", 0.9947, 0.8318, 0.6027], ["N", 0.9919, 0.3283, 0.6046], ["Ga", 0.1657, 0.6658, 0.5605], ["Ga", 0.3322, 0.0007, 0.5605], ["Ga", 0.1669, 0.1675, 0.5606], ["Ga", 0.3338, 0.4992, 0.5611], ["Ga", 0.4997, 0.8323, 0.5605], ["Ga", 0.4992, 0.3329, 0.5601], ["Ga", 0.6661, 0.6663, 0.5605], ["Ga", 0.8312, 0.9985, 0.5616], ["Ga", 0.6667, 0.1664, 0.5601], ["Ga", 0.833, 0.4999, 0.561], ["Ga", 0.9991, 0.8331, 0.5602], ["Ga", 0.9988, 0.3326, 0.5612], ["N", 0.0, 0.5, 0.5464], ["N", 0.1667, 0.8333, 0.5464], ["N", 0.0, 0.0, 0.5464], ["N", 0.1667, 0.3333, 0.5464], ["N", 0.3333, 0.6667, 0.5464], ["N", 0.3333, 0.1667, 0.5464], ["N", 0.5, 0.5, 0.5464], ["N", 0.6667, 0.8333, 0.5464], ["N", 0.5, 0.0, 0.5464], ["N", 0.6667, 0.3333, 0.5464], ["N", 0.8333, 0.6667, 0.5464], ["N", 0.8333, 0.1667, 0.5464], ["Ga", 0.0, 0.5, 0.5033], ["Ga", 0.1667, 0.8333, 0.5033], ["Ga", 0.0, 0.0, 0.5033], ["Ga", 0.1667, 0.3333, 0.5033], ["Ga", 0.3333, 0.6667, 0.5033], ["Ga", 0.3333, 0.1667, 0.5033], ["Ga", 0.5, 0.5, 0.5033], ["Ga", 0.6667, 0.8333, 0.5033], ["Ga", 0.5, 0.0, 0.5033], ["Ga", 0.6667, 0.3333, 0.5033], ["Ga", 0.8333, 0.6667, 0.5033], ["Ga", 0.8333, 0.1667, 0.5033], ["N", 0.1667, 0.6667, 0.4892], ["N", 0.3333, 1.0, 0.4892], ["N", 0.1667, 0.1667, 0.4892], ["N", 0.3333, 0.5, 0.4892], ["N", 0.5, 0.8333, 0.4892], ["N", 0.5, 0.3333, 0.4892], ["N", 0.6667, 0.6667, 0.4892], ["N", 0.8333, 1.0, 0.4892], ["N", 0.6667, 0.1667, 0.4892], ["N", 0.8333, 0.5, 0.4892], ["N", 0.0, 0.8333, 0.4892], ["N", 1.0, 0.3333, 0.4892], ["Ga", 0.1667, 0.6667, 0.4461], ["Ga", 0.3333, 1.0, 0.4461], ["Ga", 0.1667, 0.1667, 0.4461], ["Ga", 0.3333, 0.5, 0.4461], ["Ga", 0.5, 0.8333, 0.4461], ["Ga", 0.5, 0.3333, 0.4461], ["Ga", 0.6667, 0.6667, 0.4461], ["Ga", 0.8333, 1.0, 0.4461], ["Ga", 0.6667, 0.1667, 0.4461], ["Ga", 0.8333, 0.5, 0.4461], ["Ga", 0.0, 0.8333, 0.4461], ["Ga", 1.0, 0.3333, 0.4461], ["N", 0.0, 0.5, 0.432], ["N", 0.1667, 0.8333, 0.432], ["N", 0.0, 0.0, 0.432], ["N", 0.1667, 0.3333, 0.432], ["N", 0.3333, 0.6667, 0.432], ["N", 0.3333, 0.1667, 0.432], ["N", 0.5, 0.5, 0.432], ["N", 0.6667, 0.8333, 0.432], ["N", 0.5, 0.0, 0.432], ["N", 0.6667, 0.3333, 0.432], ["N", 0.8333, 0.6667, 0.432], ["N", 0.8333, 0.1667, 0.432], ["Ga", 0.0, 0.5, 0.389], ["Ga", 0.1667, 0.8333, 0.389], ["Ga", 0.0, 0.0, 0.389], ["Ga", 0.1667, 0.3333, 0.389], ["Ga", 0.3333, 0.6667, 0.389], ["Ga", 0.3333, 0.1667, 0.389], ["Ga", 0.5, 0.5, 0.389], ["Ga", 0.6667, 0.8333, 0.389], ["Ga", 0.5, 0.0, 0.389], ["Ga", 0.6667, 0.3333, 0.389], ["Ga", 0.8333, 0.6667, 0.389], ["Ga", 0.8333, 0.1667, 0.389], ["N", 0.1667, 0.6667, 0.3749], ["N", 0.3333, 1.0, 0.3749], ["N", 0.1667, 0.1667, 0.3749], ["N", 0.3333, 0.5, 0.3749], ["N", 0.5, 0.8333, 0.3749], ["N", 0.5, 0.3333, 0.3749], ["N", 0.6667, 0.6667, 0.3749], ["N", 0.8333, 1.0, 0.3749], ["N", 0.6667, 0.1667, 0.3749], ["N", 0.8333, 0.5, 0.3749], ["N", 0.0, 0.8333, 0.3749], ["N", 1.0, 0.3333, 0.3749], ["H", 0.3333, 1.0, 0.3524], ["H", 0.1667, 0.1667, 0.3524], ["H", 0.3333, 0.5, 0.3524], ["H", 0.5, 0.8333, 0.3524], ["H", 0.6667, 0.6667, 0.3524], ["H", 0.6667, 0.1667, 0.3524], ["H", 0.8333, 0.5, 0.3524], ["H", 0.0, 0.8333, 0.3524], ["H", 1.0, 0.3333, 0.3524], ["Ga", 0.0034, 0.4987, 0.999], ["Ga", 0.1737, 0.8424, 0.0], ["Ga", 0.0071, 0.0045, 0.0021], ["Ga", 0.1701, 0.3336, 0.9992], ["Ga", 0.34, 0.6727, 0.9968], ["Ga", 0.3417, 0.1737, 0.0001], ["Ga", 0.5018, 0.5023, 0.999], ["Ga", 0.6769, 0.8381, 0.0013], ["Ga", 0.5047, 0.0062, 0.9985], ["Ga", 0.6721, 0.3402, 0.0017], ["Ga", 0.8462, 0.6703, 0.001], ["Ga", 0.8381, 0.1676, 0.0018], ["N", 0.1714, 0.6707, 0.0116], ["N", 0.341, 0.0067, 0.0146], ["N", 0.1745, 0.1709, 0.0143], ["N", 0.3351, 0.5051, 0.013], ["N", 0.5067, 0.8387, 0.0126], ["N", 0.5041, 0.3395, 0.0147], ["N", 0.6733, 0.667, 0.0131], ["N", 0.8398, 0.0031, 0.0159], ["N", 0.6711, 0.1699, 0.0137], ["N", 0.8412, 0.5023, 0.0151], ["N", 0.0076, 0.839, 0.0157], ["N", 0.0056, 0.3355, 0.0142], ["Ga", 0.1675, 0.6672, 0.0559], ["Ga", 0.3344, 0.0011, 0.0571], ["Ga", 0.168, 0.1675, 0.0572], ["Ga", 0.3333, 0.501, 0.0563], ["Ga", 0.5002, 0.8341, 0.0563], ["Ga", 0.5001, 0.3343, 0.0573], ["Ga", 0.6674, 0.666, 0.0567], ["Ga", 0.8341, 0.0002, 0.058], ["Ga", 0.6666, 0.1664, 0.0569], ["Ga", 0.8347, 0.5004, 0.0575], ["Ga", 0.0011, 0.834, 0.0578], ["Ga", 0.0012, 0.3341, 0.0571], ["N", 0.0, 0.5, 0.0713], ["N", 0.1667, 0.8333, 0.0713], ["N", 0.0, 0.0, 0.0713], ["N", 0.1667, 0.3333, 0.0713], ["N", 0.3333, 0.6667, 0.0713], ["N", 0.3333, 0.1667, 0.0713], ["N", 0.5, 0.5, 0.0713], ["N", 0.6667, 0.8333, 0.0713], ["N", 0.5, 0.0, 0.0713], ["N", 0.6667, 0.3333, 0.0713], ["N", 0.8333, 0.6667, 0.0713], ["N", 0.8333, 0.1667, 0.0713], ["Ga", 0.0, 0.5, 0.1143], ["Ga", 0.1667, 0.8333, 0.1143], ["Ga", 0.0, 0.0, 0.1143], ["Ga", 0.1667, 0.3333, 0.1143], ["Ga", 0.3333, 0.6667, 0.1143], ["Ga", 0.3333, 0.1667, 0.1143], ["Ga", 0.5, 0.5, 0.1143], ["Ga", 0.6667, 0.8333, 0.1143], ["Ga", 0.5, 0.0, 0.1143], ["Ga", 0.6667, 0.3333, 0.1143], ["Ga", 0.8333, 0.6667, 0.1143], ["Ga", 0.8333, 0.1667, 0.1143], ["N", 0.1667, 0.6667, 0.1284], ["N", 0.3333, 1.0, 0.1284], ["N", 0.1667, 0.1667, 0.1284], ["N", 0.3333, 0.5, 0.1284], ["N", 0.5, 0.8333, 0.1284], ["N", 0.5, 0.3333, 0.1284], ["N", 0.6667, 0.6667, 0.1284], ["N", 0.8333, 1.0, 0.1284], ["N", 0.6667, 0.1667, 0.1284], ["N", 0.8333, 0.5, 0.1284], ["N", 0.0, 0.8333, 0.1284], ["N", 1.0, 0.3333, 0.1284], ["Ga", 0.1667, 0.6667, 0.1715], ["Ga", 0.3333, 1.0, 0.1715], ["Ga", 0.1667, 0.1667, 0.1715], ["Ga", 0.3333, 0.5, 0.1715], ["Ga", 0.5, 0.8333, 0.1715], ["Ga", 0.5, 0.3333, 0.1715], ["Ga", 0.6667, 0.6667, 0.1715], ["Ga", 0.8333, 1.0, 0.1715], ["Ga", 0.6667, 0.1667, 0.1715], ["Ga", 0.8333, 0.5, 0.1715], ["Ga", 0.0, 0.8333, 0.1715], ["Ga", 1.0, 0.3333, 0.1715], ["N", 0.0, 0.5, 0.1856], ["N", 0.1667, 0.8333, 0.1856], ["N", 0.0, 0.0, 0.1856], ["N", 0.1667, 0.3333, 0.1856], ["N", 0.3333, 0.6667, 0.1856], ["N", 0.3333, 0.1667, 0.1856], ["N", 0.5, 0.5, 0.1856], ["N", 0.6667, 0.8333, 0.1856], ["N", 0.5, 0.0, 0.1856], ["N", 0.6667, 0.3333, 0.1856], ["N", 0.8333, 0.6667, 0.1856], ["N", 0.8333, 0.1667, 0.1856], ["Ga", 0.0, 0.5, 0.2287], ["Ga", 0.1667, 0.8333, 0.2287], ["Ga", 0.0, 0.0, 0.2287], ["Ga", 0.1667, 0.3333, 0.2287], ["Ga", 0.3333, 0.6667, 0.2287], ["Ga", 0.3333, 0.1667, 0.2287], ["Ga", 0.5, 0.5, 0.2287], ["Ga", 0.6667, 0.8333, 0.2287], ["Ga", 0.5, 0.0, 0.2287], ["Ga", 0.6667, 0.3333, 0.2287], ["Ga", 0.8333, 0.6667, 0.2287], ["Ga", 0.8333, 0.1667, 0.2287], ["N", 0.1667, 0.6667, 0.2428], ["N", 0.3333, 1.0, 0.2428], ["N", 0.1667, 0.1667, 0.2428], ["N", 0.3333, 0.5, 0.2428], ["N", 0.5, 0.8333, 0.2428], ["N", 0.5, 0.3333, 0.2428], ["N", 0.6667, 0.6667, 0.2428], ["N", 0.8333, 1.0, 0.2428], ["N", 0.6667, 0.1667, 0.2428], ["N", 0.8333, 0.5, 0.2428], ["N", 0.0, 0.8333, 0.2428], ["N", 1.0, 0.3333, 0.2428], ["H", 0.3333, 1.0, 0.2652], ["H", 0.1667, 0.1667, 0.2652], ["H", 0.3333, 0.5, 0.2652], ["H", 0.5, 0.8333, 0.2652], ["H", 0.6667, 0.6667, 0.2652], ["H", 0.6667, 0.1667, 0.2652], ["H", 0.8333, 0.5, 0.2652], ["H", 0.0, 0.8333, 0.2652], ["H", 1.0, 0.3333, 0.2652], ["Be", 0.958, 0.465, 0.6958], ["O", 0.7627, 0.3452, 0.7806], ["Zr", 0.5871, 0.2368, 0.9299], ["O", 0.0319, 0.2817, 0.7705], ["O", 0.9097, 0.0506, 0.9175], ["Zr", 0.3771, 0.8295, 0.9229], ["O", 0.9387, 0.543, 0.8189], ["O", 0.3335, 0.6778, 0.8888], ["Be", 0.932, 0.1037, 0.8856], ["O", 0.5603, 0.8485, 0.9139], ["Be", 0.8028, 0.6891, 0.786], ["Zr", 0.1658, 0.2223, 0.7562], ["O", 0.3194, 0.6193, 0.8302], ["Zr", 0.3226, 0.33, 0.9307], ["O", 0.5978, 0.105, 0.7001], ["Be", 0.3321, 0.0315, 0.9494], ["Zr", 0.8486, 0.2138, 0.7877], ["O", 0.7449, 0.892, 0.7302], ["O", 0.1375, 0.5284, 0.7025], ["O", 0.1811, 0.7748, 0.902], ["O", 0.151, 0.3424, 0.6597], ["O", 0.4391, 0.5179, 0.9035], ["Zr", 0.8082, 0.1331, 0.7033], ["Be", 0.0068, 0.2497, 0.8491], ["O", 0.141, 0.7856, 0.7365], ["Be", 0.3162, 0.5419, 0.8989], ["O", 0.3238, 0.0101, 0.7991], ["Zr", 0.9505, 0.9931, 0.8134], ["O", 0.4764, 0.5057, 0.9586], ["O", 0.2091, 0.1804, 0.803], ["Be", 0.4434, 0.6858, 0.7538], ["O", 0.8709, 0.7902, 0.8136], ["Be", 0.9805, 0.6589, 0.7439], ["O", 0.1881, 0.8965, 0.9602], ["O", 0.5591, 0.6449, 0.7518], ["Zr", 0.5841, 0.6982, 0.9322], ["Zr", 0.8197, 0.6014, 0.8431], ["O", 0.9727, 0.1107, 0.708], ["O", 0.9663, 0.7343, 0.8716], ["O", 0.2822, 0.5833, 0.7506], ["Be", 0.6651, 0.7286, 0.7276], ["O", 0.7849, 0.4209, 0.8623], ["O", 0.7127, 0.6557, 0.909], ["O", 0.7139, 0.8497, 0.961], ["O", 0.9799, 0.4651, 0.9578], ["O", 0.0354, 0.0088, 0.657], ["O", 0.0139, 0.0166, 0.7703], ["O", 0.4981, 0.2815, 0.8008], ["O", 0.4785, 0.1111, 0.7547], ["O", 0.1625, 0.3724, 0.8519], ["Be", 0.658, 0.6419, 0.6689], ["Be", 0.3316, 0.7104, 0.8572], ["Zr", 0.9557, 0.9243, 0.7315], ["O", 0.6887, 0.5472, 0.8027], ["O", 0.3018, 0.6388, 0.6577], ["Be", 0.8524, 0.4297, 0.8928], ["O", 0.7322, 0.1098, 0.7479], ["O", 0.7779, 0.1457, 0.6592], ["Be", 0.6609, 0.9464, 0.7501], ["O", 0.4174, 0.5907, 0.703], ["Zr", 0.3414, 0.8945, 0.7533], ["Be", 0.3757, 0.3236, 0.7986], ["Be", 0.0232, 0.8438, 0.9521], ["O", 0.7838, 0.2959, 0.915], ["O", 0.3689, 0.0254, 0.9131], ["Zr", 0.1481, 0.7283, 0.6931], ["Be", 0.0985, 0.4085, 0.8795], ["Be", 0.9152, 0.5577, 0.9462], ["O", 0.2449, 0.3486, 0.7169], ["O", 0.2516, 0.7436, 0.7848], ["O", 0.6769, 0.3619, 0.9621], ["O", 0.989, 0.978, 0.9618], ["Be", 0.1549, 0.4921, 0.6684], ["Be", 0.2941, 0.9351, 0.8299], ["Zr", 0.1775, 0.9491, 0.8908], ["Be", 0.9983, 0.8528, 0.665], ["O", 0.6226, 0.2837, 0.6555], ["O", 0.3394, 0.2132, 0.6588], ["Be", 0.0314, 0.0225, 0.9269], ["O", 0.5189, 0.348, 0.9089], ["O", 0.1801, 0.4195, 0.9107], ["Be", 0.4411, 0.6627, 0.6733], ["Be", 0.2552, 0.088, 0.817], ["O", 0.6946, 0.6422, 0.7042], ["Be", 0.5555, 0.5074, 0.8269], ["O", 0.9662, 0.0821, 0.8533], ["O", 0.9986, 0.8632, 0.9177], ["O", 0.4797, 0.0261, 0.9581], ["O", 0.9128, 0.2912, 0.8291], ["O", 0.7977, 0.0194, 0.8], ["Zr", 0.4807, 0.4575, 0.7276], ["Be", 0.639, 0.4001, 0.7855], ["Zr", 0.6452, 0.2726, 0.7319], ["O", 0.5024, 0.8498, 0.7558], ["Be", 0.6279, 0.1494, 0.6645], ["O", 0.5508, 0.4853, 0.657], ["Zr", 0.9721, 0.2959, 0.9319], ["O", 0.4032, 0.443, 0.82], ["O", 0.218, 0.0032, 0.8464], ["Be", 0.8471, 0.9982, 0.9505], ["O", 0.0256, 0.5026, 0.8758], ["O", 0.9832, 0.8232, 0.6986], ["O", 0.5209, 0.3197, 0.7041], ["O", 0.0086, 0.5518, 0.7625], ["O", 0.8827, 0.7259, 0.7559], ["O", 0.921, 0.6847, 0.9635], ["Be", 0.5145, 0.3282, 0.6688], ["Be", 0.8487, 0.6658, 0.6943], ["Be", 0.5777, 0.5069, 0.8917], ["O", 0.4937, 0.9995, 0.6549], ["O", 0.3668, 0.3538, 0.7642], ["O", 0.1589, 0.3066, 0.9588], ["O", 0.9054, 0.5746, 0.9129], ["O", 0.1698, 0.0839, 0.7232], ["O", 0.1261, 0.8196, 0.6564], ["Be", 0.4655, 0.9763, 0.6873], ["O", 0.0144, 0.5011, 0.6596], ["Be", 0.3019, 0.7289, 0.8144], ["O", 0.6199, 0.5402, 0.8577], ["Be", 0.2619, 0.5154, 0.7185], ["Zr", 0.1719, 0.1884, 0.6837], ["Be", 0.2895, 0.4684, 0.8331], ["Be", 0.878, 0.7074, 0.9049], ["Be", 0.168, 0.6062, 0.7655], ["O", 0.8532, 0.1425, 0.9619], ["O", 0.1816, 0.125, 0.912], ["O", 0.5922, 0.741, 0.6583], ["Be", 0.4467, 0.1447, 0.7856], ["Be", 0.0428, 0.6449, 0.8897], ["O", 0.9606, 0.2539, 0.886], ["O", 0.3323, 0.8341, 0.8407], ["O", 0.3509, 0.8672, 0.7063], ["O", 0.3643, 0.7042, 0.9561], ["Be", 0.9179, 0.4282, 0.8443], ["O", 0.3632, 0.1879, 0.9584], ["O", 0.6282, 0.4255, 0.7513], ["O", 0.8327, 0.7025, 0.6574], ["O", 0.8448, 0.3249, 0.7106], ["Be", 0.9062, 0.4894, 0.7874], ["O", 0.9316, 0.5887, 0.707]]}, "definitions": "The barrier for holes is the channel's valence edge less the insulator's, and that for electrons is the insulator's conduction edge less the channel's. By our own rule, the glass's valence edge passes over one filled level for every 20 anions, which in oxides usually puts it 0.2 to 0.7 eV under the highest, and with nitrogen can put it further. Its conduction edge passes over up to as many empty levels that are spread over fewer than ten atoms.", "run_times": ["r²SCAN and HSE06 on the channel's crystal (4 atoms): 11 s on 16 vCPUs (Intel Xeon).", "melt, quench and vibrations of the glass with PET-MAD, 6 runs (124 atoms): 2,640 to 2,899 s each on 4 vCPUs (AMD EPYC).", "r²SCAN relaxation of the glass in the DFT code, 6 runs (124 atoms): 126 to 358 s each on 16 vCPUs (AMD EPYC, Intel Xeon).", "levels of the glass in the DFT code, once with HSE06 and twice with dielectric-dependent PBE0, 6 runs (124 atoms): 159 to 272 s each on 16 vCPUs (AMD EPYC, Intel Xeon).", "melt and quench of the insulator on the channel with PET-MAD, 10 runs (308 atoms): 1,597 to 2,443 s each on 16 vCPUs (AMD EPYC).", "r²SCAN relaxation of the stack in the DFT code, 10 runs (398 atoms): 273 to 1,484 s each on 16 vCPUs (AMD EPYC, Intel Xeon)."]}